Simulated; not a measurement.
{"formula": "ZnS", "space_group": "P6_3mc", "property": "point defect", "of": {"defect": "S on Zn's site", "site": ["Zn", "2b", "1/3", "2/3", 0.75]}, "method": {"name": "DD-RSH-CAM supercell at one k-point, with the atoms held where r²SCAN left them after a search in PBEsol, and corrected for its size", "program": "VASP 6.6.1, with our DFT code for the band gap and the permittivities, and pydefect 0.10.1 for the correction", "known_error": "This sort of defect wasn't checked systematically, but donors' levels deeper than 0.1 eV were 0.4 eV from measured ones on average, and anion vacancies' 0.2 eV."}, "notes": ["Only the nearest neighbours are listed, so longer bonds may be left out.", "The remaining notes are on the crystal's structure and ground state.", "The gap in r²SCAN is typically 20 to 30% too narrow, by our tests."], "caution": "Some of these results are doubtful; see the notes after them.", "structure": {"cell": {"a": 3.81, "c": 24.913}, "sites": [["Zn", "2a", 0, 0, 0], ["Zn", "2b", "1/3", "2/3", 0.1249], ["Zn", "2b", "1/3", "2/3", 0.3751], ["Zn", "2b", "1/3", "2/3", 0.75], ["S", "2a", 0, 0, 0.0937], ["S", "2b", "1/3", "2/3", 0.2186], ["S", "2b", "1/3", "2/3", 0.4688], ["S", "2b", "1/3", "2/3", 0.8438]], "relaxed_in": "r²SCAN", "starting_structure": "a measured one from the Crystallography Open Database"}, "values": {"host_band_gap_eV": 4.1, "stable_charges": [2, 1, 0, -1, -2], "transition_levels": [{"charges": "+2/+1", "above_valence_band_eV": 0.43, "below_conduction_band_eV": 3.67}, {"charges": "+1/0", "above_valence_band_eV": 1.1, "below_conduction_band_eV": 3.0}, {"charges": "0/-1", "above_valence_band_eV": 2.62, "below_conduction_band_eV": 1.48}, {"charges": "-1/-2", "above_valence_band_eV": 2.73, "below_conduction_band_eV": 1.37}]}, "ground_state": {"method": "r²SCAN", "program": "our DFT code", "energy_above_hull_meV_per_atom": 0, "magnetic_order": "none"}, "notes_on_the_results": {"notes": ["Charges from +4 to −2 were calculated, in a supercell of 112 atoms whose images lie 10.1 Å apart. There, at one mean-value k-point, away from Γ, VASP relaxed 27 defect structures with PBEsol, and then, with r²SCAN, the best at each charge that the defect held. A relaxation stops, often at its first step in the second functional, once it is predicted to gain under 4 meV more in the first or 8 meV in the second, and that gain is counted. One that runs out of steps may have up to 50 meV left. The size correction (after Kumagai and Oba) uses a static permittivity of 8.5 to 8.6 by axis. Of three sites it is on the one that is lowest at a charge of +4, by 0.04 and 0.04 eV in PBEsol. Its other charges were started only there, and on another site its levels may differ. Of the four sites that Zn has, only three were calculated.", "VASP then ran DD-RSH-CAM on five of the defect's structures and on the perfect cell, with the atoms held. Those are the states that were stable in r²SCAN or might become so, and the hybrid hasn't tested any other charge. The valence-band top is the perfect cell's highest level, moved by r²SCAN's step from its k-point to the true top, and the gap of 4.1 eV is DD-RSH-CAM's by our DFT code. DD-RSH-CAM's share of exact exchange falls from 100% at short range to 18% at long range, which is the inverse of the crystal's electronic permittivity, and is half way between at 0.4 Å.", "As the Fermi level rises through the gap, the defect's charge goes from +2 to +1, then 0, then −1, then −2. (+2/+1) lies 0.43 eV above the valence-band top and 3.67 eV below the conduction-band bottom. (+1/0) lies 1.10 eV above the valence-band top and 3.00 eV below the conduction-band bottom. (0/−1) lies 2.62 eV above the valence-band top and 1.48 eV below the conduction-band bottom. (−1/−2) lies 2.73 eV above the valence-band top and 1.37 eV below the conduction-band bottom.", "Counting from the valence-band top, the study from r²SCAN's energies, in HSE06's gap of 3.4 eV, has (+2/+1) at 0.31 eV; (+1/0) at 0.76 eV; (0/−1) at 1.99 eV; (−1/−2) at 2.15 eV. That puts (+2/+1) 3.08 eV, (+1/0) 2.63 eV, (0/−1) 1.40 eV and (−1/−2) 1.24 eV below HSE06's conduction-band bottom.", "At a charge of +2, it has 2 S at 2.09 to 2.16 Å, where Zn had 4 S at 2.34 Å (of which 2 S are now 2.68 Å away). At a charge of +1, with one unpaired electron and 71% of the atoms' spin on two S, it has 2 S at 2.14 to 2.18 Å, where Zn had 4 S at 2.34 Å (of which 2 S are now 2.69 to 2.92 Å away), and lies 0.5 Å off the site. At a charge of 0, it has 3 S at 2.30 to 2.36 Å, where Zn had 4 S at 2.34 Å (of which 1 S is now 3.18 Å away), and lies 0.8 Å off the site. At a charge of −1, with one unpaired electron and 61% of the atoms' spin on one S, it has 2 S at 2.14 to 2.51 Å, where Zn had 4 S at 2.34 Å (of which 2 S are now 2.89 to 3.25 Å away), and lies 1.1 Å off the site. At a charge of −2, it has 1 S at 2.14 Å and 1 Zn at 2.27 Å, where Zn had 4 S at 2.34 Å (of which 3 S are now 2.65 to 3.31 Å away), and lies 1.4 Å off the site, and one S atom has moved 0.8 Å away from the defect's site.", "At a charge of +2, DD-RSH-CAM leaves a force of 0.9 eV/Å, net of any in the perfect cell, on an atom, so that state might gain up to some tenths of an eV by relaxing.", "The charge −1 is stable by only 0.05 eV, which is within this method's error, so it may not be stable at all.", "Another form of this crystal is 1 meV per atom lower, so this one may be unstable to a distortion that this supercell can't hold."]}, "run_times": {"this_property": ["Our DFT code, r²SCAN DFPT permittivity and Born charges with their ground state (16 atoms, 98 k-points, further k-points of its own for the field's response): 71 s on 16 vCPUs (Intel Xeon).", "Our DFT code, RPA@r²SCAN dielectric matrix at one q-point with its ground state (16 atoms, 4 k-points, 1,307 empty bands, 150 eV screening cutoff): 30 s on 16 vCPUs (AMD EPYC).", "Our DFT code, DD-RSH-CAM single point (16 atoms, 36 k-points): 65 s on 16 vCPUs (AMD EPYC).", "Our DFT code, r²SCAN single point (16 atoms, 36 k-points): 8 s on 4 vCPUs (Intel Xeon 6975P-C).", "Our DFT code, HSE06 single point (16 atoms, 36 k-points): 28 s on 16 vCPUs (AMD EPYC).", "Our DFT code, r²SCAN single point with band energies (16 atoms, 128 k-points, bands at 4 k-points): 19 s on 4 vCPUs (Intel Xeon 6975P-C).", "Our DFT code, r²SCAN DFPT Γ-point phonons, permittivity and Born charges with their ground state (16 atoms, 98 k-points, further k-points of its own for the field's response): 97 s on 16 vCPUs (AMD EPYC).", "pydefect, finite-size charge corrections, 29 runs: 2 to 4 s each on 4 vCPUs, summing to 76 s.", "Its runs, timed or not, include those on the perfect crystal, and the semilocal search for the defect's structures."]}}